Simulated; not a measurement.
{"formula": "TiSn3O8", "space_group": "Immm", "property": "point defect", "of": {"defect": "Nb on Ti's site"}, "method": {"name": "HSE06 supercell at one k-point, with the atoms relaxed from where r²SCAN left them after a search in PBEsol, and corrected for its size, with r²SCAN's changes of energy in a larger supercell of 252 atoms", "program": "VASP 6.6.1, with our DFT code for the band gap and the permittivities, and pydefect 0.10.1 for the correction", "known_error": "Twenty donors' levels were 0.13 eV from measured ones on average, but the eight deeper than 0.1 eV were 0.3 off and the worst 1.2; those tests had no larger supercell and no relaxation in the hybrid."}, "notes": ["Charges from +1 to −1 were calculated, in a supercell of 96 atoms whose images lie 11.3 Å apart. There, at one mean-value k-point, away from Γ, VASP relaxed ten defect structures with PBEsol, and then, with r²SCAN, the best at each charge that the defect held. A relaxation stops, often at its first step in the second functional, once it is predicted to gain under 4 meV more in the first or 8 meV in the second, and that gain is counted. One that runs out of steps may have up to 50 meV left. The size correction (after Kumagai and Oba) uses a static permittivity of 19 to 23 by axis.", "Only the nearest neighbours are listed, so longer bonds may be left out.", "In such a compound of Ti, HSE06's gap may be too wide as well as too narrow, and the levels' depths err with it.", "The remaining notes are on the crystal's structure and ground state.", "The gap in r²SCAN is typically 20 to 30% too narrow, by our tests."], "values": {"host_band_gap_eV": 3.78, "stable_charges": [1, 0], "further_charges_may_be_stable": true, "transition_levels": [{"charges": "+1/0", "above_valence_band_eV": 2.97, "below_conduction_band_eV": 0.81}], "capture_of_a_carrier": {"charge_before": 0, "captures": "hole", "zero_phonon_line_eV": 2.97, "relaxation_energy_eV": 0.78, "mean_phonon_energy_meV": 82, "huang_rhys_factor": 9.6, "classical_barrier_to_nonradiative_capture_eV": 1.54, "emission_peak_if_radiative_eV": 2.19, "emission_width_at_300_K_eV": 0.62}}, "structure": {"cell": {"a": 6.291, "b": 6.669, "c": 6.681}, "sites": [["Ti", "2a", 0, 0, 0], ["Sn", "2b", 0, 0.5, 0.5], ["Sn", "4f", 0.2492, 0.5, 0], ["O", "4g", 0, 0.2997, 0], ["O", "4h", 0, 0.1964, 0.5], ["O", "8m", 0.2392, 0, 0.1906]], "relaxed_in": "r²SCAN", "starting_structure": "an ordered model of a disordered alloy, made by putting other elements into a structure from the Materials Project or the Crystallography Open Database and relaxing it with the learned potential PET-OMat"}, "ground_state": {"method": "r²SCAN", "program": "our DFT code", "energy_above_hull_meV_per_atom": 28, "magnetic_order": "none"}, "notes_on_the_results": {"notes": ["VASP then relaxed the perfect cell and four of the defect's structures in HSE06, on the same lattice. The perfect cell's atoms moved by up to 0.01 Å, which gained 0.01 eV, and the defect's structures were given the same moves beforehand. The valence-band top is the perfect cell's highest level, moved by r²SCAN's step from its k-point to the true top. The gap of 3.78 eV is HSE06's by our DFT code on r²SCAN's structure, plus the 0.02 eV by which relaxing widened it at the cell's k-point. These values leave out spin–orbit coupling, which hardly changes the ground state's gap.", "With r²SCAN, VASP also relaxed the states that are stable or nearly so in a larger supercell, of 252 atoms whose images lie 14.8 Å apart, and corrected them likewise. That changed their energies by −0.04 eV at +1 and −0.03 eV at 0. HSE06 wasn't run in that cell, and its energies at those charges are given the same changes.", "As the Fermi level rises through the gap, the defect's charge goes from +1 to 0. (+1/0) lies 2.97 eV above the valence-band top and 0.81 eV below the conduction-band bottom. No negative state was found to be stable in the gap (but no starting structure put a second electron into the first one's distortion).", "Counting from the valence-band top, the study from r²SCAN's energies, in HSE06's gap of 3.76 eV on r²SCAN's structure, has (+1/0) at 2.90 eV. That study's energy at a charge of 0 isn't plain r²SCAN's, whose self-interaction tends to spread a carrier. The trapped electron's energy is taken from its orbital, as calculated in the same structure without that carrier.", "At a charge of +1, it has 6 O at 1.99 to 2.01 Å, where Ti had 6 O at 1.97 to 2.00 Å. At a charge of 0, with one unpaired electron and 84% of the atoms' spin on one Nb, it has 6 O at 2.04 to 2.07 Å, where Ti had 6 O at 1.97 to 2.00 Å.", "At a charge of −1 the run of a structure that isn't among the stable ones in r²SCAN didn't finish soundly, and is left out.", "The defect's own relaxation in HSE06 gained 0.01 eV at +1 and 0.00 eV at 0. With self-interaction taken out, the study in r²SCAN traps an electron 0.87 eV from the conduction-band bottom, at a charge of 0. Methods can differ by half an eV or more on such a carrier, even on one structure.", "At a charge of 0 the defect can capture a hole from the valence-band top, which frees 2.97 eV. The atoms then move, by 1.1 amu^½ Å in mass-weighted distance, and give 0.78 eV to phonons, so the emission peaks at 2.19 eV. Of that relaxation, 0.30 eV is the correction for the cell's size, mostly for the ions' polarisation beyond it. The motion and its forces are only those within the cell. By the forces that set off that motion, the phonons' mean energy is 82 meV, and so the Huang–Rhys factor is 9.6. That makes the band 0.59 eV wide at half its height in the cold, and 0.62 eV at 300 K. The two states' parabolas cross 1.5 eV up, which is the classical barrier to capture without light. Any error in HSE06's gap passes into these energies. Stiff modes rule the phonons' mean energy, so the Huang–Rhys factor is a lower bound. In our one test, HSE06 put the emission of C in GaN 0.6 eV too low.", "Where Nb has a partly filled d or f shell, its levels are less sure, since its starting structures and spins are r²SCAN's, and a hybrid too can misplace such a shell. At a charge of −1 the extra electrons spread widely from each of the search's usual starting structures that settled in PBEsol, whose conduction band lies too low. A DX centre isn't ruled out."]}, "run_times": {"this_property": ["Our DFT code, r²SCAN single point (12 atoms, 4×4×4 k-mesh): 6 s on 4 vCPUs (Intel Xeon Platinum 8375C).", "Our DFT code, HSE06 single point with band energies (12 atoms, 4×4×4 k-mesh, bands at 1 k-point): 25 s on 16 vCPUs (Intel Xeon).", "Our DFT code, r²SCAN single point with band energies (12 atoms, 5×5×5 k-mesh, bands at 4 k-points): 8 s on 4 vCPUs (Intel Xeon 6975P-C).", "Our DFT code, r²SCAN DFPT Γ-point phonons, permittivity and Born charges with their ground state (12 atoms, 108 k-points, further k-points of its own for the field's response): 29 s on 16 vCPUs (Intel Xeon).", "pydefect, finite-size charge corrections, 21 runs: 2 to 4 s each on 4 vCPUs, summing to 47 s.", "Its runs, timed or not, include those on the perfect crystal, and the semilocal search for the defect's structures."]}}